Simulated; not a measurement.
{"formula": "GaAlN2", "space_group": "I-42d", "property": "point defect", "of": {"defect": "Ga on Al's site"}, "method": {"name": "DD-RSH-CAM supercell at one k-point, with the atoms held where r²SCAN left them after a search in PBEsol, and corrected for its size", "program": "VASP 6.6.1, with our DFT code for the band gap and the permittivities, and pydefect 0.10.1 for the correction", "known_error": "This sort of defect wasn't checked systematically, but donors' levels deeper than 0.1 eV were 0.4 eV from measured ones on average, and anion vacancies' 0.2 eV."}, "notes": ["Charges from +2 to −2 were calculated, in a supercell of 80 atoms whose images lie 9.9 Å apart. There, at one mean-value k-point, away from Γ, VASP relaxed twelve defect structures with PBEsol, and then, with r²SCAN, the best at each charge that the defect held. A relaxation stops, often at its first step in the second functional, once it is predicted to gain under 4 meV more in the first or 8 meV in the second, and that gain is counted. One that runs out of steps may have up to 50 meV left. The size correction (after Kumagai and Oba) uses a static permittivity of 8.9.", "An electron that might trap itself beside it wasn't sought. Only the nearest neighbours are listed, so longer bonds may be left out.", "The remaining notes are on the crystal's structure and ground state.", "The gap in r²SCAN is typically 20 to 30% too narrow, by our tests."], "caution": "The crystal's structure or ground state is in some doubt; see the notes after the results.", "structure": {"cell": {"a": 4.432, "c": 8.871}, "sites": [["Ga", "4a", 0, 0, 0], ["Al", "4b", 0, 0, 0.5], ["N", "8d", 0.2626, 0.25, 0.125]], "relaxed_in": "r²SCAN", "starting_structure": "a calculated one from the Alexandria database"}, "values": {"host_band_gap_eV": 4.87, "stable_charges": [0], "transition_levels": []}, "ground_state": {"method": "r²SCAN", "program": "our DFT code", "energy_above_hull_meV_per_atom": 14, "magnetic_order": "none"}, "notes_on_the_results": {"notes": ["VASP then ran DD-RSH-CAM on one of the defect's structures and on the perfect cell, with the atoms held. Those are the states that were stable in r²SCAN or might become so, and the hybrid hasn't tested any other charge. The valence-band top is the perfect cell's highest level, moved by r²SCAN's step from its k-point to the true top, and the gap of 4.9 eV is DD-RSH-CAM's by our DFT code. DD-RSH-CAM's share of exact exchange falls from 100% at short range to 21% at long range, which is the inverse of the crystal's electronic permittivity, and is half way between at 0.3 Å.", "The defect is neutral at every Fermi level, with no level found in the gap. No positive state was found to be stable in the gap. No negative state was found to be stable in the gap.", "Counting from the valence-band top, the study from r²SCAN's energies, in HSE06's gap of 4.2 eV, has no level in the gap.", "At a charge of 0, it has 4 N at 1.94 Å, where Al had 4 N at 1.89 Å.", "The remaining notes are on the crystal's structure and ground state.", "Another structure of this formula, one from the Materials Project in space group P3m1, lies 6 meV per atom below the crystal."]}, "run_times": {"this_property": ["Our DFT code, r²SCAN DFPT permittivity and Born charges with their ground state (8 atoms, 5×5×5 k-mesh, further k-points of its own for the field's response): 15 s on 4 vCPUs (AMD EPYC).", "Our DFT code, RPA@r²SCAN dielectric matrix at one q-point with its ground state (8 atoms, 9 k-points, 782 empty bands, 150 eV screening cutoff): 11 s on 4 vCPUs (AMD EPYC).", "Our DFT code, DD-RSH-CAM single point (8 atoms, 75 k-points): 11 s on 16 vCPUs (AMD EPYC).", "Our DFT code, DD-RSH-CAM's screened stand-in single point with band energies (8 atoms, 75 k-points, bands at 1 k-point): 15 s on 16 vCPUs (AMD EPYC).", "Our DFT code, r²SCAN single point (8 atoms, 5×5×5 k-mesh): 5 s on 4 vCPUs (AMD EPYC).", "Our DFT code, HSE06 single point with band energies (8 atoms, 75 k-points, bands at 1 k-point): 14 s on 16 vCPUs (AMD EPYC).", "Our DFT code, r²SCAN single point with band energies (8 atoms, 245 k-points, bands at 4 k-points): 5 s on 4 vCPUs (AMD EPYC).", "Our DFT code, r²SCAN DFPT Γ-point phonons, permittivity and Born charges with their ground state (8 atoms, 5×5×5 k-mesh, further k-points of its own for the field's response): 22 s on 4 vCPUs (AMD EPYC).", "pydefect, finite-size charge corrections, 13 runs: 2 to 3 s each on 4 vCPUs, summing to 28 s.", "Its runs, timed or not, include those on the perfect crystal, and the semilocal search for the defect's structures."]}}